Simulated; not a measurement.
{"formula": "In2HfF6", "space_group": "P-3m1", "property": "band gap under pressure", "method": {"name": "r²SCAN+rVV10, from cells of slightly less and more volume with the shape and atoms relaxed, at 0 K", "program": "dft", "known_error": "In our tests of r²SCAN on nine mostly stiff crystals without moments, the gap's dE/d ln V was on average 1.0 eV from the measured one and its dE/dP 7 meV per GPa, though a soft crystal's error per GPa can be many times that."}, "notes": ["Its molecules, chains or layers are only weakly bound to one another, so the modulus, and any slope per GPa, is rough.", "The slopes leave out spin–orbit coupling, which can change them."], "caution": "Some of these results are doubtful; see the notes after them.", "values": {"gap_slope_with_pressure_meV_per_GPa": null, "gap_slope_with_log_volume_eV": null, "least_direct_gap_slope_with_log_volume_eV": null, "hydrostatic_bulk_modulus_GPa": 16.6}, "structure": {"cell": {"a": 5.722, "c": 6.369}, "sites": [["In", "2d", "1/3", "2/3", 0.4284], ["Hf", "1a", 0, 0, 0], ["F", "6i", 0.1637, 0.8363, 0.1833]], "relaxed_in": "r²SCAN+rVV10", "starting_structure": "a calculated one, made by putting other elements into a structure from the Materials Project or the Crystallography Open Database and relaxing it with the learned potential PET-OMat"}, "ground_state": {"method": "r²SCAN+rVV10", "program": "dft", "energy_above_hull_meV_per_atom": 66, "band_gap_eV": 1.05, "band_gap_with_spin_orbit_eV": 1.04, "magnetic_order": "none"}, "notes_on_the_results": {"notes": ["With 2% less and more volume (steps of 0.02 in ln V), and the shape and atoms relaxed, the pressure changes by +0.36 and −0.31 GPa, which is a bulk modulus of 16.6 GPa. Each 1% of volume changes a by 0.17% and c by 0.66%.", "The r²SCAN+rVV10 gap changes by −30 meV when squeezed and by +50 meV when stretched. Those make no single slope. The squeezed side alone gives a dE/d ln V of 1.50 eV and the stretched side 2.50, and neither counts as a result.", "The least direct gap changes by −33 meV when squeezed and by +54 meV when stretched. Those make no single slope. The squeezed side alone gives a dE/d ln V of 1.66 eV and the stretched side 2.68, and neither counts as a result.", "Its elastic constants didn't settle whether the structure is mechanically stable, and these results are for it with its symmetry kept.", "The remaining notes are on the crystal's structure and ground state.", "At its size, the gap in r²SCAN+rVV10 is typically 20 to 40% too narrow, by our tests, and can be under half the real one."]}, "run_times": {"this_property": ["r²SCAN+rVV10 relaxation in a fixed cell, 7 runs (9 atoms, 288 k-points): from 6 s (2 steps) to 22 s (4 steps) on 16 vCPUs (AMD EPYC), summing to 72 s.", "r²SCAN+rVV10 single point with band energies, 3 runs (9 atoms, 4×4×4 k-mesh, bands at 51 k-points): 8 to 14 s each on 4 vCPUs (AMD EPYC), summing to 30 s.", "Together these used 21 vCPU-minutes."]}}